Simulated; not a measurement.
{"formula": "ScAlO3", "space_group": "Pnma", "property": "relaxed structure and ground state", "method": {"name": "LDA", "program": "dft", "in_general": "The crystal is relaxed with density functional theory in a plane-wave PAW code, using LDA, the local density approximation, with spin. DFT starts from a learned potential's guess (PET-MAD or PET-OMat) where that lies near the starting structure, and from the starting structure too where the guess goes far. A few collinear magnetic orders are tried wherever a moment survives, and the relaxation keeps the starting symmetry unless such an order lowers it. All this is at 0 K, for perfectly ordered crystals, without zero-point energy, spin–orbit coupling, a Hubbard U or long-range dispersion forces.", "caveats": ["Its PAW files were made for PBE, and in tests two programs' LDA formation energies typically differed by 0.01 eV per atom, and by 0.02 in oxides."]}, "values": {"volume_Å3_per_atom": 8.98, "density_g_per_cm3": 4.44, "formation_energy_eV_per_atom": -3.676, "band_gap_eV": 4.66, "least_direct_gap_eV": 4.88, "magnetic_order": "none"}, "structure": {"cell": {"a": 5.179, "b": 7.122, "c": 4.869}, "sites": [["Sc", "4c", 0.0719, 0.25, 0.4774], ["Al", "4a", 0, 0, 0], ["O", "4c", 0.4551, 0.25, 0.6225], ["O", "8d", 0.194, 0.5623, 0.6901]], "relaxed_in": "LDA", "starting_structure": "a measured one from the Crystallography Open Database", "before_relaxation": {"space_group": "Pnma", "cell": {"a": 5.231, "b": 7.2, "c": 4.936}, "sites": [["Sc", "4c", 0.0701, 0.25, 0.4794], ["Al", "4a", 0, 0, 0], ["O", "4c", 0.455, 0.25, 0.6201], ["O", "8d", 0.1941, 0.5611, 0.6909]]}}, "measured": ["Measured at 293 K: a = 5.231 Å, b = 7.200 Å and c = 4.936 Å (Yamanaka et al., Journal of Mineralogical and Petrological Sciences 95, 182, 2000; COD 1544886). The relaxed volume is 3.4% smaller. In the measured cell, the relaxed fractional coordinates put every atom within 0.02 Å of its measured place."], "notes_on_the_results": {"notes": ["Relaxed ScAlO₃: space group Pnma, 20 atoms in the primitive cell, 8.98 Å³ per atom, 4.44 g/cm³", "Neighbours: Sc has 8 O at 2.04 to 2.53 Å [1 more O at 2.98 Å]. Al has 6 O (2 at 1.87 and 4 at 1.89 Å) [AlO₆ octahedron]. O1 has 2 Al at 1.89 Å and 2 Sc at 2.04 and 2.11 Å. O2 has 2 Al at 1.87 and 1.89 Å (142° apart) and 3 Sc (1 at 2.09, 1 at 2.28 and 1 at 2.53 Å). The shortest Sc–Al distance is 2.85 Å, Sc–Sc 3.41 Å and Al–Al 3.55 Å.", "Formation energy: −3.676 eV per atom, from hcp Sc (space group P6_3/mmc), fcc Al (space group Fm-3m) and O₂ molecules.", "Magnetism: no moments survive from a start with parallel spins.", "Band gap (LDA): 4.66 eV, indirect, from Γ to a point near k = (0, 0, 0.43). The least direct gap is 4.88 eV, at a point near k = (0, 0, 0.29). Here k is in the reciprocal axes of the conventional cell."]}, "run_times": {"this_calculation": ["LDA single point, 2 runs (20 atoms): 8 s (216 k-points) and 10 s (72 k-points, spin-polarised) on 4 vCPUs (AMD EPYC).", "LDA relaxation (20 atoms, 72 k-points, 6 steps): 20 s on 4 vCPUs (AMD EPYC).", "LDA single point with band energies, 3 runs (20 atoms, 72 k-points): from 5 s (bands at 10 k-points) to 13 s (bands at 94 k-points) on 4 vCPUs (AMD EPYC), summing to 26 s.", "Together these used 4.3 vCPU-minutes."]}}